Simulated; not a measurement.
{"formula": "CsLaIn2Cl6", "space_group": "R3", "property": "refractive index and optical absorption", "method": {"name": "r²SCAN+rVV10 by independent particles, moved to HSE06's gap, without excitons, local fields, phonons or spin–orbit coupling", "program": "dft", "known_error": "In our tests on 54 crystals with direct gaps over 1.2 eV, it missed the refractive index measured below the gap by 3% on average, while Abbe numbers were about a quarter too high, and absorption near the edge was often only half the measured."}, "notes": ["r²SCAN+rVV10 misplaces the f levels of La, so the transitions from or to them are unreliable.", "The onsets rest on HSE06's gap, which is too narrow in such halides, and leave out excitons, which lower a real edge and so take back part of that error. In our tests on five, that gap lay from 1.5 eV under the measured edge of absorption to 0.3 above it.", "Coordinates of k are in the reciprocal axes of the conventional cell.", "The remaining notes are on the crystal's structure and ground state.", "The gap of a halide in r²SCAN+rVV10 is typically 25 to 35% too narrow, by our tests."], "caution": "Some of these results are doubtful; see the notes after them.", "structure": {"cell": {"a": 8.15, "c": 17.803}, "sites": [["Cs", "3a", 0, 0, 0], ["La", "3a", 0, 0, 0.4604], ["In", "3a", 0, 0, 0.2333], ["In", "3a", 0, 0, 0.7529], ["Cl", "9b", -0.0002, 0.5999, 0.1957], ["Cl", "9b", 0.0368, 0.2673, 0.3507]], "relaxed_in": "r²SCAN+rVV10", "starting_structure": "a calculated one from the Alexandria database"}, "values": {"refractive_index_at_long_wavelengths": 1.86, "electronic_permittivity": 3.45, "refractive_index_at_589_nm": 1.91, "refractive_index_at_589_nm_by_polarisation": {"across c": 1.92, "along c": 1.91}, "birefringence_at_long_wavelengths": 0.009, "birefringence_at_589_nm": 0.01, "abbe_number": 21, "onset_of_direct_absorption_at_1_per_μm_eV": 4.4, "onset_above_band_gap_eV": 0.14, "onset_of_direct_absorption_at_10_per_μm_eV": 4.58, "direct_absorption_at_589_nm_per_μm": 0, "efficiency_of_an_ideal_solar_cell_0.5_μm_thick_by_direct_absorption_percent": 0.0}, "ground_state": {"method": "r²SCAN+rVV10", "program": "dft", "energy_above_hull_meV_per_atom": 109, "magnetic_order": "none"}, "notes_on_the_results": {"notes": ["Every transition is moved up by 0.82 eV, which makes the least direct gap 4.40 eV, as in HSE06. The band gap in HSE06 is 4.26 eV, and without phonons nothing is absorbed between the two.", "The transition across r²SCAN+rVV10's least direct gap, at the zone-boundary point k = (0, 0, 1.5), is weak: its Kane energy 2|p|²/m is 0.13 eV, as a mean over polarisations (0.00 across c and 0.40 along c). The first transition at that point whose mean Kane energy is 1 eV or more lies 1.01 eV higher.", "Up to 11 eV, the mean ε₂, smoothed by 0.1 eV, has peaks of 5.1 at 5.0 eV, 4.8 at 7.3 eV and 3.1 at 9.3 eV.", "Spin–orbit coupling, which is left out, narrows the band gap by 0.08 eV, and may move the onsets by as much.", "The remaining notes are on the crystal's structure and ground state.", "The crystal's relaxation moved far from the starting structure."]}, "run_times": {"this_property": ["HSE06 single point with band energies (10 atoms, 3×3×3 k-mesh, bands at 5 k-points): 51 s on 16 vCPUs (Intel Xeon).", "r²SCAN+rVV10 single point with independent-particle optics (10 atoms, 4×4×4 k-mesh, 115 bands, k·p interpolation between the k-points): 38 s on 4 vCPUs (Intel Xeon).", "r²SCAN+rVV10 single point with independent-particle optics (10 atoms, 4×4×4 k-mesh, 1 k-point for the optics, 40 empty bands): 29 s on 4 vCPUs (Intel Xeon).", "Together these used 18 vCPU-minutes."]}}